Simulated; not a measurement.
{"formula": "Mo2Rh", "space_group": "I4/mmm", "property": "electric field gradients and quadrupole couplings", "method": {"name": "r²SCAN", "program": "dft", "known_error": "In our tests on 74 crystals, 83 quadrupole couplings of various elements lay typically 10% from the measured ones, and within 25% four times in five, though small ones can be far off."}, "notes": ["The gradients are for atoms at rest. Vzz is the tensor's principal value of largest size. A coupling is the size of eQVzz/h, for the isotope's tabulated quadrupole moment Q (Stone, IAEA, INDC(NDS)-0833, 2021)."], "caution": "Some of these results are doubtful; see the notes after them.", "structure": {"cell": {"a": 2.701, "c": 12.309}, "sites": [["Mo", "4e", 0, 0, 0.3413], ["Rh", "2a", 0, 0, 0]], "relaxed_in": "r²SCAN", "starting_structure": "a calculated one from the Alexandria database"}, "values": {"sites": {"Mo": {"Vzz_1e21_V_per_m2": -3.18, "asymmetry": 0.0, "Vzz_axis": "along c", "isotope": "95Mo", "quadrupole_coupling_size_MHz": 1.69, "highest_NQR_line_MHz": 0.508}, "Rh": {"Vzz_1e21_V_per_m2": -0.64, "asymmetry": 0.0}}}, "ground_state": {"method": "r²SCAN", "program": "dft", "energy_above_hull_meV_per_atom": 83, "magnetic_order": "none"}, "notes_on_the_results": {"notes": ["By Löwdin's projections, Mo's d orbitals hold 5.21 electrons, and dxy + dx²−y² − (dxz + dyz)/2 − dz² is +0.06, with z along the axis of Vzz. These counts move charge from anions to cations, so they compare only between sites with like neighbours, and to about 0.03 electron. A positive imbalance makes Vzz more positive, but uneven p orbitals, which aren't counted, often outweigh it.", "At Rh, a coarser mesh of k-points may change the gradient by up to a quarter, or by 0.04 × 10²¹ V/m² where it is small."]}, "run_times": {"this_property": ["r²SCAN single point with electric field gradients (3 atoms, 24,696 k-points): 16 s on 16 vCPUs (Intel Xeon).", "r²SCAN single point with electric field gradients (3 atoms, 9,000 k-points): 28 s on 4 vCPUs (Intel Xeon).", "r²SCAN single point (3 atoms, 4,608 k-points): 19 s on 4 vCPUs (Intel Xeon).", "Together these used 7.4 vCPU-minutes."]}}